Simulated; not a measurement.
{"material": "amorphous SiO₂/largely crystalline HfO₂ with an oxide layer of 50% Hg and 50% Lu", "family": "dipole layers between amorphous silica and largely crystalline hafnia", "design": {"dopant": "Lu", "codopant": "Hg", "share": 50}, "added_cations_1e14_per_cm2": {"Hg": 3.63, "Lu": 3.63}, "method": "Learned potentials made this structure. NEP89 quenched the two films, and PET-MAD relaxed them, and then, with every mass set to 25 u, melted the middle of the stack at 5000 K, held it at 3200 K for 4.5 ps, cooled it to 1400 K in 9 ps and then to 100 K, and relaxed it. r²SCAN at 500 eV (PAW, Γ point, dipole correction) then relaxed it for up to 12 steps, towards 0.12 eV/Å. Atoms tagged 0 stayed where the potentials put them, and those tagged 2 moved as one body. The undoped stacks' and crystalline oxides' values were calculated beforehand in the DFT code, with the same PAW files. A threshold shift is the vacuum step of a blank, which is the same stack with a layer of HfO₂, less this stack's.", "check_against_measurements": "This method missed its check: for six elements, differences between mean shifts were 0.32 V off, where 0.25 was allowed and predicting no change gives 0.44. That supports a large change's direction, and not its size. The other quantities are unchecked. No measured shift was compared for Hg. No measured shift was compared for Lu.", "limits": "There is no silicon channel, gate metal or fixed charge, and the layer was put at the interface by hand. The potentials have no explicit long-range electrostatics. PET-MAD's energies favour large dipoles more than r²SCAN's do, so it probably exaggerates differences between layers. The slab's free faces can set its gap. The melt's height is fixed by an assumed volume for each oxide, which the added thickness mostly repeats.", "note": "This is one small glass. Its step scatters from glass to glass by 0.6 to 1.2 V, depending on the layer, so only the mean of many is a prediction. A state's shares are as the DFT code divides it among the atoms, and another division would give other shares.", "zero_of_the_shifts": "The blank only adds HfO₂ to HfO₂, which should shift nothing, yet its vacuum step lies 0.26 ± 0.05 V from that of the stack with no layer, for an unknown cause. So the zero of these shifts is unsure by about that much, and those from the blank were mostly more negative than the measured ones.", "r2SCAN": {"vacuum_step_hafnia_less_silica_eV": -1.397, "slab_gap_eV": 0.308, "highest_filled_state_shares": {"O": 0.91, "Si": 0.02, "Hf": 0.0, "Hg": 0.03, "Lu": 0.03}, "lowest_empty_state_shares": {"O": 0.74, "Si": 0.01, "Hf": 0.01, "Hg": 0.23, "Lu": 0.01}, "threshold_shift_V": 0.663, "largest_force_left_eV_per_angstrom": 0.777, "dopants": {"Hg": {"effective_coordination_number": 2.14, "oxygen_bond_angstrom": 2.14, "share_of_its_oxygens_on_Si": 0.62, "share_of_its_oxygens_on_Hf": 0.38}, "Lu": {"effective_coordination_number": 5.26, "oxygen_bond_angstrom": 2.207, "share_of_its_oxygens_on_Si": 0.72, "share_of_its_oxygens_on_Hf": 0.28}}, "Si_O_Si_bridges": 37, "oxygens_on_one_Si": 22, "O_O_bonds": 0}, "structure_from_the_learned_potentials": {"cell_angstrom": [10.5, 10.5, 29.0], "elements": "O O Si O O O O O O O Si O O O Si Si O O Si Si O O Si Si O O Si O Si Si O Si Si Si Si Si O Si Si O Si O Si O O O O O Si O O O O O O Si O O O O O O O Si O O Si O O O O O O Hf Hf Hf O O O Hf O O O O O Hf O O O Hf Hf Hf O O O Hf O O O O O Hf O O O O O O O Hf O O O O Hf O Hf O O Hf Hf O O O Hf O O O O O Hf O Hf Hf Hf Hf O Hf O O O Hf O Hf Hg O O O O O Lu Lu Lu Lu O Hg Hg O O Hg O O", "tags": "101000101101001011110110100000111000111111111010111100001000001000010111221122212111221111121222212112122121221211111212211122222221111211122221111111111111111111", "positions_angstrom": [[8.824, 8.884, 9.987], [10.096, 2.97, 6.029], [5.454, 6.355, 13.208], [10.276, 7.886, 8.152], [8.275, 9.634, 7.508], [0.673, 5.413, 7.27], [8.34, 5.629, 10.29], [6.567, 9.819, 5.363], [0.638, 5.948, 9.588], [8.74, 4.086, 13.1], [7.968, 6.648, 6.378], [9.868, 2.333, 18.246], [10.433, 0.871, 7.573], [6.603, 4.826, 8.37], [3.049, 7.429, 19.29], [10.237, 1.318, 6.018], [0.772, 4.117, 15.603], [9.556, 9.649, 14.08], [2.309, 0.536, 15.309], [3.403, 4.664, 11.824], [8.426, 7.992, 5.522], [2.601, 10.084, 14.007], [2.019, 3.27, 16.13], [3.906, 7.888, 7.928], [3.311, 5.966, 10.782], [9.047, 0.356, 5.394], [1.273, 0.52, 8.404], [5.052, 3.951, 6.548], [8.095, 9.594, 5.896], [8.754, 8.41, 8.46], [6.469, 3.685, 10.645], [4.534, 7.039, 10.656], [3.01, 2.778, 9.498], [2.573, 0.771, 5.864], [4.541, 2.48, 6.999], [5.128, 10.182, 6.029], [4.961, 6.658, 14.713], [9.469, 0.486, 13.135], [10.277, 9.378, 10.638], [10.342, 9.075, 18.179], [6.896, 5.067, 9.953], [2.196, 4.539, 12.812], [7.672, 4.722, 14.136], [1.873, 3.815, 8.945], [0.999, 0.19, 16.155], [2.347, 10.496, 7.3], [3.516, 3.278, 10.932], [4.578, 6.407, 7.779], [0.387, 4.251, 9.506], [0.076, 3.976, 11.043], [5.893, 6.314, 10.275], [10.426, 1.648, 13.605], [7.896, 7.128, 7.947], [5.435, 1.147, 6.711], [3.135, 2.264, 6.203], [9.962, 4.317, 6.991], [9.958, 0.087, 11.616], [4.354, 2.448, 8.605], [2.32, 7.533, 7.689], [6.473, 6.124, 6.02], [8.878, 5.3, 6.267], [1.109, 0.936, 5.183], [4.136, 8.19, 9.535], [0.96, 6.769, 8.164], [9.624, 3.639, 8.438], [4.681, 8.892, 6.914], [5.628, 5.337, 7.171], [2.086, 1.444, 9.442], [3.78, 10.468, 5.105], [0.344, 8.065, 11.42], [2.287, 2.149, 14.988], [0.778, 9.874, 9.459], [5.743, 5.713, 21.885], [6.998, 2.211, 23.466], [5.955, 2.266, 19.771], [6.08, 5.688, 19.734], [8.466, 5.715, 22.071], [5.744, 2.211, 21.884], [5.706, 0.462, 23.841], [8.673, 7.477, 18.513], [5.704, 7.468, 23.84], [7.875, 0.87, 13.077], [5.076, 5.223, 18.045], [0.927, 7.844, 15.499], [0.451, 3.963, 23.833], [9.583, 7.463, 22.359], [7.074, 6.077, 13.275], [8.301, 5.119, 15.575], [7.034, 7.451, 19.988], [8.56, 0.707, 18.436], [10.091, 9.303, 16.024], [7.0, 9.21, 23.466], [4.654, 0.443, 20.27], [3.219, 2.214, 22.08], [5.747, 9.208, 21.883], [9.581, 3.963, 22.358], [0.452, 0.462, 23.833], [1.899, 3.96, 19.938], [8.468, 9.212, 22.072], [7.176, 3.978, 20.078], [9.849, 7.36, 20.207], [4.33, 7.466, 22.371], [2.564, 6.05, 18.557], [8.148, 7.461, 23.889], [2.893, 3.963, 23.893], [6.381, 3.845, 14.585], [5.705, 3.965, 23.841], [3.558, 0.374, 16.342], [8.146, 3.963, 23.885], [1.743, 9.212, 23.466], [7.845, 9.29, 18.589], [0.451, 7.463, 23.833], [8.926, 7.665, 16.528], [9.852, 4.022, 20.216], [8.593, 4.003, 18.578], [1.898, 2.776, 17.711], [3.708, 0.247, 18.291], [0.494, 5.707, 21.877], [2.705, 8.851, 18.59], [1.744, 5.711, 23.465], [7.0, 5.713, 23.466], [7.588, 5.73, 18.281], [5.236, 9.549, 18.137], [4.484, 2.22, 18.37], [9.582, 0.464, 22.36], [3.216, 9.216, 22.08], [2.892, 0.464, 23.895], [3.217, 5.715, 22.079], [0.491, 2.211, 21.878], [8.148, 0.462, 23.888], [4.332, 0.464, 22.372], [1.821, 7.486, 20.373], [0.758, 5.706, 19.791], [6.216, 9.344, 19.8], [0.894, 9.351, 19.768], [4.333, 3.965, 22.369], [1.951, 0.606, 19.484], [3.45, 4.031, 18.512], [4.89, 7.574, 12.195], [0.493, 9.208, 21.878], [8.464, 2.212, 22.072], [1.745, 2.212, 23.465], [2.891, 7.463, 23.894], [0.778, 2.26, 19.631], [7.252, 2.398, 11.921], [4.769, 4.98, 12.644], [7.187, 0.656, 20.027], [9.96, 0.479, 20.151], [10.39, 5.95, 13.61], [7.344, 2.374, 18.159], [9.838, 6.024, 11.59], [5.278, 4.995, 15.9], [10.214, 6.034, 15.744], [0.398, 3.651, 13.414], [8.588, 0.22, 16.496], [4.698, 9.604, 14.265], [6.987, 10.194, 15.175], [4.471, 7.354, 20.076], [10.14, 5.592, 18.12], [1.132, 8.139, 13.433], [4.61, 4.008, 20.27], [3.383, 4.16, 16.35]]}, "structure_after_r2SCAN": {"cell_angstrom": [10.5, 10.5, 29.0], "elements": "O O Si O O O O O O O Si O O O Si Si O O Si Si O O Si Si O O Si O Si Si O Si Si Si Si Si O Si Si O Si O Si O O O O O Si O O O O O O Si O O O O O O O Si O O Si O O O O O O Hf Hf Hf O O O Hf O O O O O Hf O O O Hf Hf Hf O O O Hf O O O O O Hf O O O O O O O Hf O O O O Hf O Hf O O Hf Hf O O O Hf O O O O O Hf O Hf Hf Hf Hf O Hf O O O Hf O Hf Hg O O O O O Lu Lu Lu Lu O Hg Hg O O Hg O O", "tags": "101000101101001011110110100000111000111111111010111100001000001000010111221122212111221111121222212112122121221211111212211122222221111211122221111111111111111111", "positions_angstrom": [[8.844, 8.841, 10.009], [10.096, 2.97, 6.029], [5.282, 6.461, 13.166], [10.276, 7.886, 8.152], [8.275, 9.634, 7.508], [0.673, 5.413, 7.27], [8.414, 5.693, 10.273], [6.567, 9.819, 5.363], [0.663, 5.929, 9.597], [9.052, 4.774, 13.228], [7.968, 6.648, 6.378], [9.59, 2.758, 18.189], [10.433, 0.871, 7.573], [6.603, 4.826, 8.37], [2.761, 7.904, 19.175], [10.237, 1.318, 6.018], [0.702, 4.585, 15.335], [9.211, 9.845, 14.001], [1.942, 0.855, 15.18], [3.232, 4.866, 11.68], [8.426, 7.992, 5.522], [2.155, 10.287, 13.903], [1.883, 3.673, 15.953], [3.906, 7.888, 7.928], [3.451, 6.009, 10.523], [9.047, 0.356, 5.394], [1.273, 0.52, 8.404], [5.052, 3.951, 6.548], [8.095, 9.594, 5.896], [8.754, 8.41, 8.46], [6.278, 4.096, 10.805], [4.588, 7.172, 10.562], [2.992, 2.784, 9.495], [2.573, 0.771, 5.864], [4.541, 2.48, 6.999], [5.128, 10.182, 6.029], [4.978, 6.777, 14.715], [9.123, 0.623, 12.987], [10.234, 9.477, 10.638], [9.939, 9.715, 18.106], [6.919, 5.283, 9.916], [1.824, 5.056, 12.415], [7.624, 5.056, 14.001], [1.837, 3.779, 8.906], [0.609, 0.615, 15.996], [2.347, 10.496, 7.3], [3.36, 3.367, 10.968], [4.578, 6.407, 7.779], [0.358, 4.214, 9.483], [-0.019, 3.895, 11.0], [6.028, 6.628, 10.169], [9.998, 1.836, 13.522], [7.896, 7.128, 7.947], [5.435, 1.147, 6.711], [3.135, 2.264, 6.203], [9.962, 4.317, 6.991], [9.804, 0.205, 11.549], [4.354, 2.448, 8.605], [2.32, 7.533, 7.689], [6.473, 6.124, 6.02], [8.878, 5.3, 6.267], [1.109, 0.936, 5.183], [4.128, 8.32, 9.491], [0.96, 6.769, 8.164], [9.624, 3.639, 8.438], [4.681, 8.892, 6.914], [5.628, 5.337, 7.171], [2.107, 1.422, 9.459], [3.78, 10.468, 5.105], [0.454, 8.287, 11.516], [1.975, 2.485, 14.77], [0.742, 9.905, 9.465], [5.465, 6.186, 21.792], [6.72, 2.684, 23.373], [5.673, 2.702, 19.686], [5.794, 6.114, 19.646], [8.188, 6.188, 21.978], [5.466, 2.684, 21.791], [5.428, 0.935, 23.748], [8.335, 7.944, 18.487], [5.426, 7.94, 23.748], [7.527, 0.939, 12.82], [4.84, 5.626, 17.928], [0.693, 8.262, 15.555], [0.173, 4.436, 23.74], [9.304, 7.936, 22.266], [6.904, 6.213, 13.054], [7.962, 5.559, 15.518], [6.746, 7.9, 19.912], [8.283, 1.106, 18.4], [9.649, 9.775, 15.994], [6.722, 9.682, 23.373], [4.355, 0.898, 20.154], [2.94, 2.687, 21.987], [5.468, 9.681, 21.79], [9.302, 4.436, 22.265], [0.174, 0.935, 23.74], [1.638, 4.392, 19.786], [8.19, 9.685, 21.979], [6.901, 4.418, 20.015], [9.599, 7.855, 20.07], [4.052, 7.939, 22.278], [2.312, 6.501, 18.456], [7.869, 7.934, 23.796], [2.614, 4.436, 23.8], [6.482, 3.965, 14.317], [5.426, 4.438, 23.748], [3.198, 0.74, 16.182], [7.867, 4.436, 23.792], [1.465, 9.685, 23.373], [7.446, 9.722, 18.42], [0.172, 7.936, 23.74], [8.702, 8.048, 16.496], [9.602, 4.489, 20.142], [8.325, 4.414, 18.556], [1.653, 3.212, 17.512], [3.38, 0.723, 18.181], [0.216, 6.18, 21.784], [2.351, 9.313, 18.472], [1.466, 6.184, 23.372], [6.721, 6.186, 23.373], [7.328, 6.162, 18.211], [4.875, 10.003, 18.018], [4.219, 2.655, 18.256], [9.303, 0.937, 22.267], [2.938, 9.688, 21.987], [2.614, 0.937, 23.802], [2.938, 6.188, 21.986], [0.213, 2.684, 21.785], [7.869, 0.935, 23.795], [4.054, 0.937, 22.279], [1.552, 7.937, 20.28], [0.521, 6.139, 19.709], [5.859, 9.782, 19.691], [0.582, 9.805, 19.692], [4.054, 4.438, 22.276], [1.65, 1.062, 19.396], [3.201, 4.468, 18.374], [4.749, 7.656, 12.135], [0.215, 9.681, 21.785], [8.186, 2.685, 21.979], [1.467, 2.686, 23.372], [2.612, 7.936, 23.801], [0.491, 2.709, 19.581], [6.969, 2.588, 11.839], [4.44, 5.116, 12.739], [6.9, 1.075, 19.929], [9.664, 0.938, 20.094], [10.186, 6.857, 13.596], [7.065, 2.819, 18.08], [9.98, 6.102, 11.507], [5.388, 5.111, 15.879], [9.928, 6.369, 15.785], [0.416, 3.642, 13.262], [8.219, 0.689, 16.374], [4.365, 9.85, 14.151], [6.577, 10.604, 15.17], [4.193, 7.854, 19.946], [9.91, 5.971, 18.018], [0.852, 8.47, 13.576], [4.328, 4.471, 20.146], [3.32, 4.422, 16.16]]}, "run_times": ["melt and quench of 2 cells with the learned potential PET-MAD, 64 runs (162 atoms): 2,402 to 5,779 s each on 4 vCPUs (AMD EPYC, Intel Xeon).", "r²SCAN relaxation, 122 runs (162 atoms): 155 to 1,559 s each on 16 vCPUs (AMD EPYC, Intel Xeon).", "HSE06 single point, 3 runs (162 atoms): 502 to 911 s each on 16 vCPUs (AMD EPYC, Intel Xeon)."]}